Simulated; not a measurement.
{"formula": "Mn3O4", "space_group": "Pbcm", "property": "altermagnetism and spin splitting", "method": {"name": "r²SCAN+U (U = 1.7 eV on Mn)", "program": "dft", "known_error": "Its classing of a given order agreed with a second analysis for all 137 antiferromagnets in our tests, so it is as sure as the calculated order and structure."}, "notes": ["The remaining notes are on the crystal's structure and ground state.", "The measured crystal that matches it was made under high pressure, and may be only metastable at normal pressure.", "A real form can lie above another if it is made at high pressure or temperature. DFT can also misrank two forms, as r²SCAN puts rutile above anatase, and hcp Co above bcc.", "In our tests on oxides of divalent Mn or Ni, the gap in r²SCAN with a U was mostly too narrow, by up to 1.8 eV.", "r²SCAN+U can choose the wrong magnetic order, or give one to a crystal that really has none."], "values": {"is_altermagnet": false, "largest_spin_moment_within_a_sphere_μB": 4.21, "best_other_order_less_best_altermagnet_meV_per_magnetic_atom": -15}, "measured": ["Measured on Mn3O4 (I41/amd): ordered moment 4.2 μB (give or take 0.1, for Mn²⁺ on the tetrahedral site, the largest, at 10 K, by neutron diffraction, on a powder of the natural mineral).", "Measured on Mn3O4 (hausmannite, I41/amd): ordered moment 4.34 μB (for Mn, 4.7 K, tetrahedral A site).", "Measured on Mn3O4 (hausmannite, I41/amd): ordered moment 3.78 μB (for Mn, 29 K, tetrahedral A site)."], "structure": {"cell": {"a": 3.026, "b": 9.818, "c": 9.613}, "sites": [["Mn", "4d", 0.1918, 0.1437, 0.25], ["Mn", "8e", 0.2952, 0.6156, 0.5694], ["O", "4c", 0.125, 0.25, 0], ["O", "4d", 0.3049, 0.7989, 0.25], ["O", "8e", 0.2966, 0.5297, 0.1117]], "relaxed_in": "r²SCAN+U (U = 1.7 eV on Mn)", "starting_structure": "a measured one from the Crystallography Open Database"}, "ground_state": {"method": "r²SCAN+U", "program": "dft", "energy_above_hull_meV_per_atom": 42, "magnetic_order": "antiferromagnetic"}, "notes_on_the_results": {"notes": ["In the calculated order, spins are opposed in all of the Mn2–Mn2 pairs at 2.91 Å and in all at 2.96 Å. An element's sites are numbered as they come in the structure. The real crystal's pattern can be another.", "It isn't an altermagnet, since a translation takes one spin's atoms to the other's, which makes the two spins' bands the same at every k-point. Of the orders that were searched, the best altermagnet lies 15 meV per Mn higher. That compares the best order of each sort on the structure and k-points of the search's rougher runs, and so leaves out what each gains by relaxing.", "The remaining notes are on the crystal's structure and ground state.", "The crystal lies 42 meV per atom above another structure of this formula, a measured one (COD 9001963) in space group I4_1/amd."]}}